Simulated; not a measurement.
{"material": "amorphous As₁₀Se₉₀", "family": "infrared chalcogenide glasses", "design": {"base": "Se", "second": "As", "second_percent": 10, "third": null, "third_percent": 0, "fourth": null, "fourth_percent": 0}, "nominal_atomic_percent": {"As": 10.0, "Se": 90.0}, "method": "One cell of this glass, which learned potentials quenched from the melt and DFT then relaxed. One cell's values scatter about the glass's. The melts were cooled under a load, which was chosen to bring six trial glasses near their measured densities. So fast a quench leaves more disorder than a real glass has, and the composition may really crystallise or unmix. VASP then calculated the cells in r²SCAN+rVV10 at one k-point, without spin. A cell counts as relaxed if no force is over 0.15 eV/Å. A learned potential proposes how the ions follow a strain or a field, and directions in which it slides are pinned. That can leave one cell's modulus a fifth too high. The moduli are Voigt's averages, an upper bound. Neighbours are counted within 0.4 Å of the sum of their covalent radii but not across four-membered rings, and their means are over the atoms. The mean bond length averages each kind of bond's median. The formation energy is from the elements' crystals and molecules, whose runs had their own cutoff and k-meshes, with no correction. The electrons' responses are plain r²SCAN's. The spectrum is of independent electrons on a finer mesh, with the empty bands raised by HSE06's shift. Tauc's line is fitted where α is 100,000 to 400,000 per cm. The index is at 1550 nm, from that spectrum alone. The index leaves out the defects' absorption, below the Tauc gap or under 0.25 eV in r²SCAN. A nearly gapless cell's index can be a fifth from the others'.", "check_against_measurements": {"summary": "Against measurements on chalcogenide films and glasses, this method's mean error, and its root-mean-square error in a change, were: density 3% low and 4% (32 cases, and 1 with no value); Young's modulus 14% low and 20% (32 cases); index 7% high and 11% (18 cases); dielectric constant κ 4% high and 24% (8 cases, and 2 with no value); Tauc gap 22% low and 29% (27 cases). Over amorphous materials of all sorts, they were 1% high and 2% for 50 bond lengths, and 1% high and 13% for 53 coordination numbers. Between like materials the Tauc gap did no better than predicting no change. There were too few cases to judge dielectric constant κ. No formation energy or thermal conductivity was compared.", "properties": {"density": {"bar": "met", "least_change_taken_as_resolved": "10%"}, "Young's modulus": {"bar": "missed, with an error in a change of 20%, against a bar of 13% and 44% for predicting no change", "least_change_taken_as_resolved": "22%"}, "refractive index": {"bar": "missed, with an error in a change of 11%, against a bar of 3.5% and 22% for predicting no change", "least_change_taken_as_resolved": "13%"}, "mean bond length": {"bar": "missed, with an error in a change of 2.7% among films, against a bar of 2% and 22% for predicting no change", "least_change_taken_as_resolved": "4%"}, "mean coordination number": {"bar": "missed, with an error in a change of 13% (15% among films), against a bar of 10% and 69% for predicting no change", "least_change_taken_as_resolved": "17%"}}, "failed": {"Tauc gap, between like materials": "an error in a change of 29%, against a bar of 9% and 24% for predicting no change"}}, "atoms_in_the_cell": {"As": 10, "Se": 90}, "density_g_per_cm3": 4.216, "youngs_modulus_gpa": 12.581, "mean_coordination": 2.1, "mean_bond_length_angstrom": 2.377, "formation_energy_ev_per_atom": 0.067, "static_dielectric_constant": 8.629, "refractive_index": 2.68, "tauc_gap_ev": 1.383, "bulk_modulus_gpa": 9.91, "shear_modulus_gpa": 4.882, "electronic_dielectric_constant": 7.258, "hse06_gap_between_levels_at_gamma_ev": 1.781, "failures": [], "structure_from_the_learned_potential": {"cubic_cell_side_angstrom": 14.515, "positions_angstrom": {"As": [[2.241, 10.407, 6.604], [11.753, 8.784, 0.916], [4.464, 0.594, 6.43], [7.324, 8.742, 7.283], [13.712, 1.349, 8.703], [8.791, 6.904, 4.034], [13.661, 7.93, 12.494], [4.92, 11.691, 11.552], [9.981, 13.254, 3.327], [13.677, 9.91, 7.637]], "Se": [[6.837, 12.067, 3.089], [4.544, 6.678, 1.905], [7.152, 8.646, 3.692], [0.217, 1.992, 6.554], [8.072, 7.218, 0.133], [9.317, 2.311, 1.105], [4.403, 3.655, 9.579], [1.221, 8.669, 7.944], [5.632, 7.075, 12.714], [1.276, 11.395, 3.223], [2.181, 6.622, 11.263], [6.7, 0.25, 5.52], [3.228, 13.379, 11.437], [13.312, 10.347, 14.382], [12.886, 3.617, 9.306], [6.427, 5.075, 11.732], [11.928, 13.826, 6.706], [6.804, 0.71, 13.121], [10.63, 6.825, 7.34], [14.233, 4.273, 6.374], [9.99, 1.78, 13.408], [4.015, 2.908, 5.966], [2.716, 14.485, 1.108], [13.012, 3.436, 2.586], [7.931, 2.182, 5.864], [4.026, 7.301, 5.346], [6.42, 12.923, 10.107], [12.696, 12.476, 4.823], [11.906, 4.031, 6.13], [10.897, 2.8, 10.26], [13.059, 11.953, 1.577], [9.628, 6.444, 1.787], [5.382, 1.431, 9.714], [11.492, 4.679, 3.884], [12.969, 7.126, 10.315], [13.077, 0.027, 13.41], [13.125, 7.985, 2.733], [1.49, 10.25, 10.903], [0.756, 6.254, 13.086], [3.216, 8.67, 11.686], [0.919, 9.643, 4.767], [7.633, 3.256, 3.738], [8.776, 9.348, 14.055], [12.272, 2.269, 13.26], [5.041, 6.093, 7.181], [5.906, 12.114, 13.711], [9.294, 3.159, 8.615], [5.773, 2.156, 0.124], [9.855, 13.026, 12.189], [3.454, 11.192, 2.472], [3.19, 9.916, 0.456], [6.473, 8.531, 9.528], [7.988, 13.861, 2.071], [12.133, 13.604, 11.536], [10.781, 12.587, 1.174], [11.032, 0.911, 3.554], [12.02, 6.899, 13.93], [1.574, 12.006, 12.418], [7.526, 11.163, 7.052], [9.344, 11.081, 10.994], [9.627, 8.893, 8.012], [3.317, 13.947, 4.679], [4.36, 0.366, 2.721], [5.626, 12.046, 8.055], [14.177, 12.078, 9.103], [1.675, 2.062, 0.75], [1.446, 5.612, 3.528], [12.432, 9.31, 9.632], [2.32, 7.388, 2.272], [8.426, 10.324, 2.603], [2.821, 2.957, 8.006], [7.248, 1.797, 11.054], [5.467, 9.936, 0.021], [0.712, 3.105, 11.709], [1.012, 1.185, 10.287], [6.86, 5.396, 4.231], [4.627, 5.627, 14.388], [11.724, 9.034, 4.347], [8.575, 5.436, 9.028], [13.188, 14.426, 3.627], [2.508, 2.862, 13.173], [11.632, 12.35, 8.368], [0.015, 4.943, 1.709], [7.503, 3.719, 0.583], [4.396, 9.516, 5.902], [8.675, 5.539, 11.348], [4.418, 7.452, 8.944], [10.17, 9.189, 12.087], [12.502, 7.746, 6.152], [0.736, 13.539, 7.742]]}}, "structure_relaxed_by_dft": {"cubic_cell_side_angstrom": 14.572, "positions_angstrom": {"As": [[2.347, 10.52, 6.475], [11.742, 8.611, 0.98], [4.465, 0.718, 6.698], [7.516, 8.976, 7.346], [13.679, 1.733, 9.084], [8.259, 6.929, 3.888], [13.413, 7.958, 12.469], [4.944, 11.849, 11.491], [10.13, 13.288, 3.516], [14.037, 10.395, 7.888]], "Se": [[7.08, 11.995, 3.517], [4.547, 5.308, 1.123], [6.762, 8.664, 3.231], [0.168, 2.478, 6.962], [7.973, 7.344, 0.046], [9.312, 2.214, 1.335], [4.79, 4.161, 9.613], [1.444, 8.962, 8.078], [5.388, 6.925, 12.516], [1.619, 11.214, 3.111], [1.848, 6.966, 10.995], [6.885, 0.536, 6.162], [3.151, 13.454, 11.513], [13.083, 10.298, 14.35], [13.009, 3.879, 9.996], [6.703, 4.939, 12.028], [12.464, 13.927, 6.792], [6.795, 0.631, 13.164], [10.743, 7.082, 7.189], [13.876, 4.595, 6.558], [10.097, 1.441, 13.784], [4.009, 2.987, 6.097], [2.905, 14.148, 1.295], [12.594, 3.625, 2.126], [7.772, 2.655, 6.135], [4.269, 7.602, 5.205], [6.291, 13.261, 10.046], [13.066, 12.719, 4.662], [11.695, 3.997, 5.824], [10.94, 3.005, 10.707], [13.059, 11.821, 1.565], [9.322, 6.356, 1.709], [5.403, 1.831, 9.928], [11.489, 5.006, 3.747], [12.755, 7.41, 10.196], [13.109, 14.153, 13.326], [13.376, 7.944, 2.637], [1.163, 10.343, 11.636], [0.608, 6.385, 12.89], [3.093, 8.827, 11.647], [1.221, 9.472, 4.646], [7.498, 3.311, 3.849], [8.908, 9.455, 14.114], [12.427, 1.837, 13.617], [5.241, 6.257, 7.001], [5.822, 12.185, 13.7], [9.546, 3.168, 8.871], [5.811, 2.101, 0.126], [9.799, 12.978, 12.193], [3.773, 10.798, 2.363], [3.438, 9.521, 0.35], [6.564, 8.57, 9.511], [8.019, 13.855, 2.441], [12.007, 13.539, 11.38], [10.786, 12.558, 1.328], [11.112, 0.952, 3.552], [11.853, 6.812, 13.901], [1.837, 12.126, 12.946], [7.782, 11.399, 7.297], [9.111, 11.107, 10.971], [9.796, 9.05, 8.149], [3.616, 13.938, 4.898], [4.464, 0.344, 2.869], [5.723, 12.259, 7.991], [0.179, 12.355, 9.264], [1.326, 1.248, 0.864], [1.477, 4.697, 3.092], [12.61, 9.72, 9.742], [2.814, 6.411, 2.302], [8.431, 10.243, 2.567], [3.048, 3.424, 8.219], [7.37, 1.834, 11.205], [5.652, 9.898, 14.294], [0.81, 2.97, 12.129], [1.036, 1.24, 10.44], [6.371, 5.353, 3.952], [3.84, 5.422, 13.438], [12.164, 9.242, 4.211], [8.632, 5.427, 8.984], [13.37, 0.171, 3.576], [2.443, 2.47, 13.676], [11.468, 12.483, 8.133], [14.395, 4.838, 1.341], [7.6, 3.599, 0.51], [4.61, 9.749, 6.002], [8.725, 5.798, 11.266], [4.532, 7.513, 8.804], [10.03, 9.201, 11.991], [12.652, 8.034, 6.171], [0.459, 13.817, 7.555]]}}, "run_times": ["melt and quench on a learned NEP in LAMMPS, and an anneal on PET-MAD-S 1.6, 6 runs (100 atoms): 1,064 to 1,419 s each on 4 vCPUs (AMD EPYC, Intel Xeon).", "r²SCAN+rVV10 relaxation in VASP, 6 runs (100 atoms): 663 to 2,083 s each on 16 vCPUs (AMD EPYC, Intel Xeon).", "r²SCAN response to a field in VASP, 4 runs (100 atoms): 1,435 to 2,652 s each on 16 vCPUs (AMD EPYC).", "r²SCAN+rVV10 force constants in VASP, 4 runs (100 atoms): 408 to 876 s each on 16 vCPUs (AMD EPYC, Intel Xeon).", "r²SCAN+rVV10 elastic constants in VASP, 6 runs (100 atoms): 804 to 1,569 s each on 16 vCPUs (AMD EPYC, Intel Xeon).", "HSE06 levels in VASP, 4 runs (100 atoms): 183 to 246 s each on 16 vCPUs (AMD EPYC, Intel Xeon).", "r²SCAN optical spectrum in VASP, 4 runs (100 atoms): 616 to 872 s each on 16 vCPUs (AMD EPYC)."]}